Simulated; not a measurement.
{"material": "amorphous SiO₂/largely crystalline HfO₂ with an oxide layer of 50% Ce and 50% Po", "family": "dipole layers between amorphous silica and largely crystalline hafnia", "design": {"dopant": "Ce", "codopant": "Po", "share": 50}, "added_cations_1e14_per_cm2": {"Ce": 3.63, "Po": 3.63}, "method": "Learned potentials made this structure. NEP89 quenched the two films, and PET-MAD relaxed them, and then, with every mass set to 25 u, melted the middle of the stack at 5000 K, held it at 3200 K for 4.5 ps, cooled it to 1400 K in 9 ps and then to 100 K, and relaxed it. r²SCAN at 500 eV (PAW, Γ point, dipole correction) then relaxed it for up to 12 steps, towards 0.12 eV/Å. Atoms tagged 0 stayed where the potentials put them, and those tagged 2 moved as one body. The undoped stacks' and crystalline oxides' values were calculated beforehand in the DFT code, with the same PAW files. A threshold shift is the vacuum step of a blank, which is the same stack with a layer of HfO₂, less this stack's.", "check_against_measurements": "This method missed its check: for six elements, differences between mean shifts were 0.32 V off, where 0.25 was allowed and predicting no change gives 0.44. That supports a large change's direction, and not its size. The other quantities are unchecked. No measured shift was compared for Ce. No measured shift was compared for Po.", "limits": "There is no silicon channel, gate metal or fixed charge, and the layer was put at the interface by hand. The potentials have no explicit long-range electrostatics. PET-MAD's energies favour large dipoles more than r²SCAN's do, so it probably exaggerates differences between layers. The slab's free faces can set its gap. The melt's height is fixed by an assumed volume for each oxide, which the added thickness mostly repeats.", "note": "This is one small glass. Its step scatters from glass to glass by 0.6 to 1.2 V, depending on the layer, so only the mean of many is a prediction. A state's shares are as the DFT code divides it among the atoms, and another division would give other shares.", "zero_of_the_shifts": "The blank only adds HfO₂ to HfO₂, which should shift nothing, yet its vacuum step lies 0.26 ± 0.05 V from that of the stack with no layer, for an unknown cause. So the zero of these shifts is unsure by about that much, and those from the blank were mostly more negative than the measured ones.", "threshold_shift_of_all_cells_V": {"mean": -0.741, "standard_error": 0.06, "cells": 122, "mean_from_the_stack_with_no_layer": -0.474}, "r2SCAN": {"vacuum_step_hafnia_less_silica_eV": -0.894, "slab_gap_eV": 1.227, "highest_filled_state_shares": {"Si": 0.0, "O": 0.95, "Hf": 0.05, "Po": 0.0, "Ce": 0.0}, "lowest_empty_state_shares": {"Si": 0.0, "O": 0.04, "Hf": 0.0, "Po": 0.0, "Ce": 0.95}, "threshold_shift_V": -1.081, "largest_force_left_eV_per_angstrom": 0.165, "dopants": {"Ce": {"effective_coordination_number": 4.65, "oxygen_bond_angstrom": 2.207, "share_of_its_oxygens_on_Si": 0.53, "share_of_its_oxygens_on_Hf": 0.42}, "Po": {"effective_coordination_number": 4.26, "oxygen_bond_angstrom": 2.12, "share_of_its_oxygens_on_Si": 0.44, "share_of_its_oxygens_on_Hf": 0.5}}, "Si_O_Si_bridges": 37, "oxygens_on_one_Si": 22, "O_O_bonds": 0}, "structure_from_the_learned_potentials": {"cell_angstrom": [10.5, 10.5, 30.0], "elements": "Si Si O O O Si O Si Si O O Si O O Si O O O O O O Si O O Si Si Si Si O O O Si O O O O Si O Si O O O O O Si O O O Si O O Si O Si O O Si O O O Si O Si O O O O O Si O Si O O O O Hf O Hf O Hf O O Hf O Hf Hf O O Hf O O O Hf O Hf O Hf O O O Hf O Hf O Hf Hf O Hf O O O O O O O O O O O O Hf O O O O Hf Hf O O Hf O O O Hf Hf Hf O Hf O O Hf O O O O O O Po O O O O O Po O Ce O Po O O O O Po O O Ce Ce Ce", "tags": "011011000100011110110110101111011001110111111100100100111010000011000100212111112222122221121212211111221112212111212121221212121222212221112211111111111111111111111111", "positions_angstrom": [[5.265, 9.789, 6.466], [7.526, 5.778, 9.559], [2.781, 6.476, 11.565], [4.364, 3.748, 6.871], [8.544, 4.992, 10.588], [2.282, 3.375, 19.789], [2.082, 4.79, 7.522], [4.171, 7.804, 8.479], [0.012, 1.104, 7.193], [7.909, 7.545, 12.736], [4.382, 6.175, 8.199], [0.307, 8.926, 6.201], [2.952, 1.602, 7.676], [4.55, 10.154, 14.36], [8.569, 3.722, 15.691], [9.184, 2.881, 16.952], [5.762, 2.489, 13.705], [5.263, 8.869, 7.844], [3.588, 3.026, 11.67], [9.943, 9.65, 12.175], [6.665, 4.502, 8.992], [6.47, 7.301, 12.06], [1.786, 2.935, 9.397], [0.81, 10.486, 6.305], [10.412, 8.432, 11.209], [8.231, 9.89, 6.438], [2.782, 8.018, 11.114], [5.025, 6.376, 14.522], [4.703, 0.708, 12.051], [3.194, 9.011, 12.347], [0.596, 0.721, 8.691], [5.876, 2.472, 15.34], [5.038, 4.759, 17.688], [3.448, 6.298, 5.83], [4.139, 8.991, 5.54], [1.323, 5.968, 14.29], [4.57, 9.659, 12.86], [2.413, 6.408, 16.84], [2.056, 1.378, 9.009], [5.808, 8.806, 12.251], [9.328, 8.259, 10.014], [2.518, 9.179, 16.989], [6.625, 6.774, 10.514], [7.32, 0.588, 12.646], [9.32, 3.656, 10.007], [8.218, 2.646, 9.258], [1.498, 8.148, 5.41], [10.365, 4.466, 8.998], [3.154, 1.489, 11.69], [6.758, 9.815, 5.78], [2.825, 8.132, 7.621], [6.634, 2.979, 9.55], [8.307, 6.558, 8.291], [2.994, 7.885, 6.013], [3.967, 8.166, 10.014], [2.848, 0.754, 10.257], [6.159, 1.662, 12.391], [8.932, 0.849, 6.83], [1.39, 8.608, 10.543], [9.318, 9.075, 5.512], [3.603, 5.219, 7.091], [0.397, 2.699, 7.083], [4.455, 2.186, 7.478], [5.073, 0.924, 6.641], [6.415, 2.634, 11.134], [9.899, 2.708, 11.16], [5.297, 2.321, 8.877], [10.45, 8.149, 7.62], [1.056, 3.74, 8.191], [5.466, 6.313, 12.916], [9.045, 8.014, 8.449], [8.076, 9.159, 7.871], [2.16, 5.814, 24.53], [8.993, 5.301, 15.673], [9.156, 5.814, 24.526], [9.273, 8.812, 19.314], [7.505, 7.625, 18.954], [3.836, 6.154, 20.393], [9.595, 7.653, 14.719], [7.47, 0.941, 20.427], [9.149, 3.004, 24.586], [2.154, 0.563, 24.536], [0.407, 1.855, 24.164], [0.411, 0.602, 22.58], [9.229, 3.585, 19.013], [9.162, 9.693, 23.066], [9.16, 0.565, 24.538], [0.406, 3.328, 22.778], [3.908, 7.104, 24.162], [6.523, 1.059, 15.888], [6.33, 6.513, 15.403], [5.657, 8.253, 24.589], [7.495, 6.138, 20.449], [5.653, 0.563, 24.522], [2.177, 8.792, 19.165], [7.415, 0.596, 22.58], [2.158, 4.441, 23.059], [9.154, 4.696, 20.951], [9.21, 7.273, 20.741], [2.249, 9.978, 20.857], [5.803, 3.508, 19.161], [5.704, 9.952, 20.896], [9.153, 4.439, 23.06], [7.394, 5.85, 22.58], [0.359, 6.126, 20.359], [5.727, 8.696, 19.263], [10.299, 5.193, 18.725], [5.651, 4.443, 23.063], [2.16, 3.006, 24.587], [5.678, 7.147, 20.66], [2.158, 8.256, 24.588], [6.935, 3.629, 15.74], [0.438, 10.275, 18.98], [0.832, 2.794, 19.186], [7.412, 8.574, 22.777], [9.219, 2.038, 20.452], [5.653, 5.811, 24.541], [9.17, 10.031, 20.957], [3.896, 0.594, 22.575], [9.124, 3.14, 14.275], [5.658, 9.685, 23.059], [5.65, 3.004, 24.587], [2.094, 4.571, 20.985], [3.909, 8.57, 22.769], [3.73, 2.665, 19.172], [3.903, 1.854, 24.156], [3.98, 0.948, 20.506], [3.905, 3.318, 22.761], [7.462, 4.776, 18.97], [7.407, 7.103, 24.164], [0.411, 8.574, 22.767], [0.412, 5.851, 22.575], [7.4, 3.324, 22.768], [0.488, 1.031, 20.493], [0.41, 7.107, 24.158], [2.159, 9.692, 23.061], [3.912, 5.847, 22.578], [8.35, 9.537, 13.462], [2.263, 2.045, 20.926], [4.441, 2.41, 16.083], [7.403, 1.857, 24.158], [9.163, 8.254, 24.59], [5.72, 9.011, 17.21], [5.492, 4.662, 20.795], [1.986, 1.183, 12.734], [4.053, 10.295, 18.856], [3.965, 7.617, 14.744], [2.016, 7.762, 15.452], [9.267, 9.073, 17.197], [2.157, 7.208, 20.684], [0.103, 7.068, 12.052], [9.411, 0.358, 14.611], [7.494, 9.106, 15.236], [9.876, 5.908, 13.578], [4.14, 5.02, 14.748], [8.423, 0.412, 16.686], [7.566, 10.158, 18.89], [3.267, 4.448, 16.859], [7.339, 2.253, 18.763], [0.475, 7.729, 18.954], [3.937, 7.676, 19.003], [0.986, 3.838, 12.98], [8.05, 7.368, 16.242], [5.711, 1.993, 20.66], [2.708, 4.844, 18.875], [4.445, 10.365, 16.53], [10.389, 1.86, 13.036], [2.791, 4.731, 12.748]]}, "structure_after_r2SCAN": {"cell_angstrom": [10.5, 10.5, 30.0], "elements": "Si Si O O O Si O Si Si O O Si O O Si O O O O O O Si O O Si Si Si Si O O O Si O O O O Si O Si O O O O O Si O O O Si O O Si O Si O O Si O O O Si O Si O O O O O Si O Si O O O O Hf O Hf O Hf O O Hf O Hf Hf O O Hf O O O Hf O Hf O Hf O O O Hf O Hf O Hf Hf O Hf O O O O O O O O O O O O Hf O O O O Hf Hf O O Hf O O O Hf Hf Hf O Hf O O Hf O O O O O O Po O O O O O Po O Ce O Po O O O O Po O O Ce Ce Ce", "tags": "011011000100011110110110101111011001110111111100100100111010000011000100212111112222122221121212211111221112212111212121221212121222212221112211111111111111111111111111", "positions_angstrom": [[5.265, 9.789, 6.466], [7.535, 5.776, 9.532], [2.82, 6.496, 11.506], [4.364, 3.748, 6.871], [8.535, 5.0, 10.584], [2.799, 3.38, 19.73], [2.082, 4.79, 7.522], [4.171, 7.804, 8.479], [0.012, 1.104, 7.193], [7.949, 7.657, 12.611], [4.382, 6.175, 8.199], [0.307, 8.926, 6.201], [2.952, 1.602, 7.676], [4.604, 10.041, 14.365], [8.899, 3.798, 15.646], [9.6, 2.946, 16.86], [6.027, 2.408, 13.686], [5.263, 8.869, 7.844], [3.747, 3.024, 11.614], [10.111, 9.749, 12.065], [6.665, 4.502, 8.992], [6.524, 7.314, 11.96], [1.79, 2.935, 9.395], [0.81, 10.486, 6.305], [10.497, 8.473, 11.129], [8.231, 9.89, 6.438], [2.806, 8.041, 11.074], [5.239, 6.271, 14.37], [4.787, 0.664, 12.065], [3.141, 9.048, 12.326], [0.596, 0.721, 8.691], [6.21, 2.443, 15.307], [5.514, 4.702, 17.554], [3.448, 6.298, 5.83], [4.139, 8.991, 5.54], [1.466, 6.03, 14.282], [4.561, 9.6, 12.841], [2.954, 6.354, 16.755], [2.056, 1.378, 9.009], [5.708, 8.711, 12.168], [9.351, 8.279, 10.002], [3.044, 9.122, 16.939], [6.648, 6.828, 10.41], [7.416, 0.43, 12.604], [9.32, 3.674, 9.999], [8.244, 2.662, 9.224], [1.498, 8.148, 5.41], [10.365, 4.466, 8.998], [3.289, 1.499, 11.666], [6.758, 9.815, 5.78], [2.825, 8.132, 7.621], [6.653, 2.964, 9.531], [8.307, 6.558, 8.291], [2.994, 7.885, 6.013], [4.012, 8.2, 10.005], [2.878, 0.774, 10.256], [6.298, 1.544, 12.358], [8.932, 0.849, 6.83], [1.449, 8.611, 10.411], [9.318, 9.075, 5.512], [3.603, 5.219, 7.091], [0.397, 2.699, 7.083], [4.455, 2.186, 7.478], [5.073, 0.924, 6.641], [6.502, 2.527, 11.103], [9.934, 2.757, 11.154], [5.297, 2.321, 8.877], [10.45, 8.149, 7.62], [1.056, 3.74, 8.191], [5.662, 6.167, 12.775], [9.045, 8.014, 8.449], [8.076, 9.159, 7.871], [2.685, 5.836, 24.442], [9.24, 5.381, 15.663], [9.681, 5.836, 24.438], [9.781, 8.814, 19.204], [8.009, 7.581, 18.837], [4.354, 6.166, 20.343], [9.659, 7.793, 14.594], [7.979, 0.95, 20.348], [9.674, 3.026, 24.498], [2.68, 0.585, 24.448], [0.932, 1.877, 24.076], [0.936, 0.624, 22.492], [9.752, 3.613, 18.933], [9.687, 9.715, 22.978], [9.686, 0.587, 24.45], [0.931, 3.35, 22.69], [4.433, 7.125, 24.074], [6.873, 1.056, 15.884], [6.529, 6.587, 15.212], [6.182, 8.275, 24.501], [8.009, 6.127, 20.373], [6.178, 0.585, 24.434], [2.668, 8.767, 19.089], [7.94, 0.618, 22.492], [2.684, 4.463, 22.97], [9.676, 4.716, 20.843], [9.713, 7.29, 20.624], [2.788, 10.01, 20.723], [6.316, 3.502, 19.057], [6.205, 9.993, 20.823], [9.678, 4.461, 22.972], [7.919, 5.872, 22.492], [0.872, 6.13, 20.279], [6.242, 8.686, 19.232], [10.869, 5.173, 18.633], [6.176, 4.465, 22.974], [2.685, 3.028, 24.499], [6.215, 7.178, 20.616], [2.683, 8.278, 24.5], [7.267, 3.602, 15.685], [0.922, 10.27, 18.873], [1.374, 2.776, 19.081], [7.937, 8.596, 22.689], [9.736, 2.044, 20.328], [6.178, 5.833, 24.452], [9.689, 10.046, 20.846], [4.421, 0.616, 22.487], [9.417, 3.206, 14.222], [6.183, 9.707, 22.971], [6.175, 3.026, 24.499], [2.584, 4.581, 20.91], [4.434, 8.592, 22.681], [4.239, 2.658, 19.093], [4.428, 1.876, 24.068], [4.506, 0.968, 20.431], [4.43, 3.34, 22.673], [7.973, 4.759, 18.883], [7.932, 7.125, 24.076], [0.936, 8.596, 22.679], [0.937, 5.873, 22.487], [7.925, 3.346, 22.679], [1.005, 1.032, 20.4], [0.936, 7.129, 24.07], [2.684, 9.714, 22.972], [4.437, 5.869, 22.49], [8.603, 9.474, 13.437], [2.778, 2.062, 20.867], [4.786, 2.344, 16.07], [7.928, 1.879, 24.07], [9.688, 8.275, 24.502], [6.246, 8.73, 17.153], [6.009, 4.695, 20.675], [2.189, 1.192, 12.785], [4.682, 10.325, 18.729], [4.082, 7.451, 14.409], [2.342, 7.681, 15.458], [9.59, 9.08, 17.088], [2.648, 7.22, 20.596], [0.176, 7.149, 12.026], [9.674, 0.411, 14.559], [7.659, 9.28, 15.194], [10.016, 6.03, 13.621], [4.424, 4.896, 14.694], [8.844, 0.5, 16.638], [8.018, 10.138, 18.822], [3.709, 4.367, 16.83], [7.826, 2.209, 18.636], [0.98, 7.722, 18.823], [4.446, 7.688, 18.97], [1.244, 3.81, 12.914], [8.027, 7.572, 16.288], [6.234, 2.032, 20.58], [3.251, 4.846, 18.828], [4.921, 10.293, 16.497], [10.593, 1.878, 12.973], [2.966, 4.758, 12.692]]}, "run_times": ["melt and quench of 2 cells with the learned potential PET-MAD, 64 runs (168 atoms): 2,161 to 6,933 s each on 4 vCPUs (AMD EPYC, Intel Xeon).", "r²SCAN relaxation, 127 runs (168 atoms): 713 to 6,654 s each on 16 vCPUs (AMD EPYC, Intel Xeon).", "HSE06 single point, 4 runs (168 atoms): 959 to 1,657 s each on 16 vCPUs (AMD EPYC, Intel Xeon).", "r²SCAN relaxation, with no result as it passed its time limit: 21,604 s on 16 vCPUs (Intel Xeon)."]}